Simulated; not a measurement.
{"formula": "CoRh4Ir4", "space_group": "I4/mmm", "property": "altermagnetism and spin splitting", "method": {"name": "r²SCAN", "program": "dft", "known_error": "Its classing of a given order agreed with a second analysis for all 137 antiferromagnets in our tests, so it is as sure as the calculated order and structure."}, "notes": ["The values leave out spin–orbit coupling.", "The remaining notes are on the crystal's structure and ground state.", "r²SCAN puts the magnetic metals Cr, Fe and Co too low in energy beside many of their compounds, so one that has been made can seem unstable, most of all where that element is among its competing phases.", "r²SCAN can give a metal moments that are too large, or that the real one lacks, and can choose the wrong order."], "structure": {"cell": {"a": 8.054, "c": 3.791}, "sites": [["Co", "2a", 0, 0, 0], ["Rh", "8i", 0.3291, 0, 0], ["Ir", "8h", 0.3346, 0.3346, 0]], "relaxed_in": "r²SCAN", "starting_structure": "a calculated one from the Alexandria database"}, "values": {"is_altermagnet": false, "largest_spin_moment_within_a_sphere_μB": 1.96}, "ground_state": {"method": "r²SCAN", "program": "dft", "energy_above_hull_meV_per_atom": 24, "magnetic_order": "antiferromagnetic"}, "notes_on_the_results": {"notes": ["In the calculated order, spins are parallel out to 3.79 Å, and opposed in all of the Co–Co pairs at 6.00 Å and in none at 7.58 Å. The real crystal's pattern can be another.", "It isn't an altermagnet, since a translation takes one spin's atoms to the other's, which makes the two spins' bands the same at every k-point. None of the orders that were searched is one."]}}